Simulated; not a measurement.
{"formula": "Na6WO6", "space_group": "R-3", "property": "spin–orbit splittings at the band edges", "method": {"name": "r²SCAN with spin–orbit coupling", "program": "dft", "known_error": "In our tests on 11 semiconductors with no atom heavier than tellurium, r²SCAN's split-off energies were typically 5% under the measured ones (in Carrier and Wei, arXiv:cond-mat/0403409), while its gaps are usually too narrow, and its spin splittings have had only one test against measurement (Sakano et al., arXiv:1205.3005)."}, "notes": ["The bands, and so the gap, were made self-consistent with spin–orbit coupling, with no atom moved.", "The crystal has an inversion, which with time reversal keeps every level twofold, so no band's spins are split.", "Coordinates of k are in the reciprocal axes of the conventional cell.", "The remaining notes are on the crystal's structure and ground state.", "In a wide-gap oxide of Ti, V, Nb, Ta, Mo or W, the gap in r²SCAN is typically 0 to 15% below the measured edge of absorption, by our tests."], "values": {"r²SCAN_gap_without_the_coupling_eV": 3.42, "r²SCAN_gap_with_the_coupling_eV": 3.39, "valence_top_at": "zone-boundary point k = (0.5, 0, 0.5)", "conduction_bottom_at": "zone-boundary point k = (0.5, 0.5, 0)", "valence_spin_splitting_meV": 0, "valence_spin_splitting_coefficient_α_eV_Å": 0, "conduction_spin_splitting_meV": 0, "conduction_spin_splitting_coefficient_α_eV_Å": 0}, "structure": {"cell": {"a": 8.847, "c": 7.362}, "sites": [["Na", "18f", 0.046, 0.2613, 0.6696], ["W", "3a", 0, 0, 0], ["O", "18f", 0.045, 0.1975, 0.154]], "relaxed_in": "r²SCAN", "starting_structure": "a calculated one, made by putting other elements into a structure from the Materials Project or the Crystallography Open Database and relaxing it with the learned potential PET-OMat"}, "ground_state": {"method": "r²SCAN", "program": "dft", "energy_above_hull_meV_per_atom": 5, "magnetic_order": "none"}, "notes_on_the_results": {"notes": ["Without the coupling, neither edge is a threefold level that lies clear of the other bands, so no split-off energy is given."]}, "run_times": {"this_property": ["r²SCAN+SOC single point with band energies (13 atoms, 4×4×4 k-mesh, with a search for the band edges over many further k-points): 10 s on 16 vCPUs (Intel Xeon)."]}}